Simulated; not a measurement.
{"formula": "BaYCuTe3", "space_group": "Cmcm", "property": "point defect", "of": {"defect": "Zr on Y's site"}, "method": {"name": "HSE06 supercell at one k-point, with the atoms held where r²SCAN+rVV10 left them after a search in PBEsol, and corrected for its size", "program": "VASP 6.6.1, with our DFT code for the band gap and the permittivities, our DFT code for the step to the valence-band top, and pydefect 0.10.1 for the correction", "known_error": "Twenty donors' levels were 0.13 eV from measured ones on average, but the eight deeper than 0.1 eV were 0.3 off and the worst 1.2. Any check of this hybrid's levels against measurement, here or in the notes, used r²SCAN's step from the supercell's highest filled level to the valence-band top. None was repeated with the hybrid's own step, which is used here. That step is calculated in our DFT code, and is taken to be the same in VASP."}, "notes": ["Charges from +1 to −1 were calculated, in a supercell of 48 atoms whose images lie 9.9 Å apart. There, at one mean-value k-point, away from Γ, VASP relaxed eleven defect structures with PBEsol, and then, with r²SCAN+rVV10, the best at each charge that the defect held. A relaxation stops, often at its first step in the second functional, once it is predicted to gain under 4 meV more in the first or 8 meV in the second, and that gain is counted. One that runs out of steps may have up to 50 meV left. The size correction (after Kumagai and Oba) uses a static permittivity of 13.5 to 17.6 by axis.", "Where Zr has a partly filled d or f shell, its levels are less sure, since its structures and spins come from semilocal functionals, and a hybrid too can misplace such a shell.", "Only the nearest neighbours are listed, so longer bonds may be left out.", "The remaining notes are on the crystal's structure and ground state.", "r²SCAN+rVV10 puts Cu's and Ag's filled d levels too high, so such a compound's gap is typically 0.6 to 1.1 eV too narrow, and can close.", "With spin–orbit coupling a gap in r²SCAN+rVV10 is usually too narrow, so it needn't be nearer the real one than the gap without."], "structure": {"cell": {"a": 4.41, "b": 14.79, "c": 11.355}, "sites": [["Ba", "4c", 0, 0.2507, 0.25], ["Y", "4a", 0, 0, 0], ["Cu", "4c", 0, 0.5334, 0.25], ["Te", "4c", 0, 0.9306, 0.25], ["Te", "8f", 0, 0.3625, 0.5613]], "relaxed_in": "r²SCAN+rVV10", "starting_structure": "a measured one from the Crystallography Open Database"}, "values": {"host_band_gap_eV": 1.16, "stable_charges": [1, 0], "further_charges_may_be_stable": true, "transition_levels": [{"charges": "+1/0", "above_valence_band_eV": 0.79, "below_conduction_band_eV": 0.37}]}, "ground_state": {"method": "r²SCAN+rVV10", "program": "our DFT code", "energy_above_hull_meV_per_atom": 0, "magnetic_order": "none"}, "notes_on_the_results": {"notes": ["VASP then ran HSE06 on four of the defect's structures and on the perfect cell, with the atoms held. Those are the states that were stable in r²SCAN or might become so, with any other spin that lay lowest in PBEsol but that neither of the two could hold, and the hybrid hasn't tested any other charge. The valence-band top is the perfect cell's highest level, moved by HSE06's own step from its k-point to the true top, and the gap of 1.2 eV is HSE06's by our DFT code. These values leave out spin–orbit coupling, which narrows the ground state's gap by 0.19 eV. The step from the perfect cell's highest filled level to the valence-band top is 0.34 eV, by two HSE06 runs in our DFT code on r²SCAN+rVV10's structures: the perfect supercell at its one k-point, and the crystal's own cell on a k-mesh. Having only one k-point shifts that level, usually downwards through the exact exchange, and counting the step from it cancels that error.", "As the Fermi level rises through the gap, the defect's charge goes from +1 to 0. (+1/0) lies 0.79 eV above the valence-band top and 0.37 eV below the conduction-band bottom. No negative state was found to be stable in the gap (but no starting structure put a second electron into the first one's distortion).", "Counting from the valence-band top, the study from r²SCAN+rVV10's energies, in the same gap, has (+1/0) at 0.81 eV. That study's energy at a charge of 0 isn't plain r²SCAN's, whose self-interaction tends to spread a carrier. The trapped electron's energy is taken from its orbital, as calculated in the same structure without that carrier.", "At a charge of +1, it has 6 Te at 2.92 to 2.96 Å and 4 Cu at 3.58 to 3.62 Å, where Y had 6 Te at 3.02 to 3.08 Å and 4 Cu at 3.63 Å. At a charge of 0, with one unpaired electron and 81% of the atoms' spin on one Zr, it has 6 Te at 2.93 to 3.00 Å and 4 Cu at 3.59 to 3.62 Å, where Y had 6 Te at 3.02 to 3.08 Å and 4 Cu at 3.63 Å.", "With self-interaction taken out, the study in r²SCAN traps an electron 0.35 eV from the conduction-band bottom, at a charge of 0. Methods can differ by half an eV or more on such a carrier, even on one structure."]}, "run_times": {"this_property": ["Our DFT code, r²SCAN single point, 2 runs (12 atoms): 10 s (24 k-points) and 18 s (120 k-points) on 4 vCPUs (AMD EPYC).", "Our DFT code, r²SCAN single point with band energies (12 atoms, 80 k-points, bands at 82 k-points): 15 s on 16 vCPUs (AMD EPYC).", "Our DFT code, r²SCAN single point with band energies (12 atoms, 80 k-points, bands at 17 k-points): 11 s on 4 vCPUs (AMD EPYC).", "Our DFT code, HSE06 single point with band energies (12 atoms, 48 k-points, bands at 1 k-point): 3.0 min on 16 vCPUs (AMD EPYC).", "Our DFT code, HSE06 single point (12 atoms, 48 k-points): 2.6 min on 16 vCPUs (AMD EPYC).", "Our DFT code, r²SCAN single point with band energies (12 atoms, 81 k-points, bands at 4 k-points): 20 s on 4 vCPUs (AMD EPYC).", "Our DFT code, r²SCAN DFPT Γ-point phonons, permittivity and Born charges with their ground state (12 atoms, 80 k-points, 605-point k-mesh for the density and further k-points of its own for the field's response): 2.7 min on 16 vCPUs (AMD EPYC).", "pydefect, finite-size charge corrections, 17 runs: 2 to 5 s each on 4 vCPUs (AMD EPYC), summing to 56 s.", "Our DFT code, HSE06 single point of the perfect supercell for the step to the valence-band top (48 atoms, 1 k-point): 56 s on 16 vCPUs (Intel Xeon).", "Our DFT code, HSE06 single point with band edges for the step to the valence-band top (12 atoms, 72 k-points): 72 s on 16 vCPUs (Intel Xeon).", "Its runs, timed or not, include those on the perfect crystal, and the semilocal search for the defect's structures."]}}